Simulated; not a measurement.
{"formula": "Ga3O3N", "space_group": "P-6", "property": "band gap under pressure", "method": {"name": "r²SCAN, from cells of slightly less and more volume with the shape and atoms relaxed, at 0 K", "program": "dft", "known_error": "In our tests of r²SCAN on nine mostly stiff crystals without moments, the gap's dE/d ln V was on average 1.0 eV from the measured one and its dE/dP 7 meV per GPa, though a soft crystal's error per GPa can be many times that."}, "notes": ["The remaining notes are on the crystal's structure and ground state.", "The gap in r²SCAN is typically 20 to 30% too narrow, by our tests."], "caution": "The crystal's structure or ground state is in some doubt; see the notes after the results.", "structure": {"cell": {"a": 8.145, "c": 6.294}, "sites": [["Ga", "3j", 0.2621, 0.0998, 0], ["Ga", "3k", 0.2551, 0.0966, 0.5], ["Ga", "6l", 0.0709, 0.5721, 0.244], ["O", "1a", 0, 0, 0], ["O", "2h", "1/3", "2/3", 0.2698], ["O", "3k", 0.3784, 0.3653, 0.5], ["O", "6l", 0.3347, 0.027, 0.253], ["N", "1b", 0, 0, 0.5], ["N", "3j", 0.0036, 0.6452, 0]], "relaxed_in": "r²SCAN", "starting_structure": "a calculated one from the Alexandria database"}, "values": {"gap_slope_with_pressure_meV_per_GPa": 38.6, "gap_slope_with_log_volume_eV": -5.73, "least_direct_gap_slope_with_log_volume_eV": -5.73, "hydrostatic_bulk_modulus_GPa": 149}, "ground_state": {"method": "r²SCAN", "program": "dft", "energy_above_hull_meV_per_atom": 72, "band_gap_eV": 1.67, "magnetic_order": "none"}, "notes_on_the_results": {"notes": ["With 2% less and more volume (steps of 0.02 in ln V), and the shape and atoms relaxed, the pressure changes by +3.06 and −2.88 GPa, which is a bulk modulus of 149 GPa. Each 1% of volume changes a by 0.37% and c by 0.27%.", "The r²SCAN gap changes by +113 meV when squeezed and by −116 meV when stretched, so dE/d ln V is −5.73 eV and dE/dP is 38.6 meV per GPa.", "The gap stays direct, so the least direct gap has nearly the same slope.", "The remaining notes are on the crystal's structure and ground state.", "Another structure of this formula, one from the Materials Project in space group R-3m, lies 23 meV per atom below the crystal."]}, "run_times": {"this_property": ["r²SCAN relaxation in a fixed cell, 5 runs (28 atoms, 150 k-points): from 18 s (2 steps) to 34 s (5 steps) on 16 vCPUs (AMD EPYC), summing to 2.3 min.", "r²SCAN single point with band energies, 3 runs (28 atoms, 36 k-points, bands at 32 k-points): 13 to 16 s each on 16 vCPUs (AMD EPYC), summing to 45 s.", "Together these used 48 vCPU-minutes."]}}